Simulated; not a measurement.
{"formula": "Al", "space_group": "Fm-3m", "property": "relaxed structure and ground state", "method": {"name": "vdW-DF3-opt2", "program": "VASP 6.6.1", "in_general": "The crystal is relaxed with density functional theory in VASP, a plane-wave PAW code, using vdW-DF3-opt2, a nonlocal van der Waals functional, with spin. DFT starts from a learned potential's guess (PET-MAD or PET-OMat) where that lies near the starting structure, and from the starting structure too where the guess goes far. A few collinear magnetic orders are tried wherever a moment survives, and the relaxation keeps the starting symmetry unless such an order lowers it. All this is at 0 K, for perfectly ordered crystals, without zero-point energy, spin–orbit coupling or a Hubbard U. VASP gives the energies, forces and stresses, and our own optimiser moves the atoms and the cell, with the stress corrected for the finite cutoff."}, "values": {"volume_Å3_per_atom": 16.39, "density_g_per_cm3": 2.73, "formation_energy_eV_per_atom": 0.0, "band_gap_eV": 0.0, "magnetic_order": "none"}, "structure": {"cell": {"a": 4.033}, "sites": [["Al", "4a", 0, 0, 0]], "relaxed_in": "vdW-DF3-opt2", "starting_structure": "a measured one from the Crystallography Open Database", "before_relaxation": {"space_group": "Fm-3m", "cell": {"a": 4.05}, "sites": [["Al", "4a", 0, 0, 0]]}}, "measured": ["Measured at 298 K: a = 4.050 Å (Straumanis, Journal of Applied Physics, 1949; COD 9012002). The relaxed volume is 1.2% smaller."], "notes_on_the_results": {"notes": ["Relaxed Al: space group Fm-3m, 1 atom in the primitive cell, 16.39 Å³ per atom, 2.73 g/cm³", "Neighbours: Al has 12 Al at 2.85 Å [cuboctahedron].", "Formation energy: 0.000 eV per atom, from fcc Al (space group Fm-3m).", "Magnetism: no moments survive from a start with parallel spins.", "Band gap (vdW-DF3-opt2): none, so it is a metal. The density of states at the Fermi level, averaged over about 0.1 eV, is 0.39 per eV per atom."]}, "run_times": {"this_calculation": ["VASP, vdW-DF3-opt2 single point (1 atom, 7×7×7 k-mesh, spin-polarised, light settings): 8 s on 16 vCPUs (Intel Xeon).", "The learned potential PET-OMat, finite-difference Hessian to precondition DFT's relaxation, 2 runs (1 atom): 10 to 11 s each on 4 vCPUs (AMD EPYC).", "VASP, vdW-DF3-opt2 relaxation, 2 runs (1 atom, 3 steps): 18 s (19×19×19 k-mesh) and 23 s (14×14×14 k-mesh) on 16 vCPUs (AMD EPYC).", "VASP, vdW-DF3-opt2 single point with band energies (1 atom, 14×14×14 k-mesh, bands at 199 k-points): 14 s on 16 vCPUs (AMD EPYC).", "Together these used 18 vCPU-minutes."]}}